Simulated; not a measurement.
{"formula": "La3NiAlS7", "space_group": "P6_3", "property": "effective masses", "method": {"name": "r²SCAN without spin–orbit coupling or phonons, as the bare bands' conductivity masses, averaged over each edge's carriers at 300 K", "program": "The DFT code and BoltzTraP2 26.3.1"}, "notes": ["A carrier's mass is the harmonic mean over directions.", "The distance to the next band is the least at one k-point, among the states within 0.1 eV of the edge.", "The moments are held in their order, which a real crystal may have lost at 300 K. Another order, even of nearly the same energy, can halve or double a heavy mass.", "Coordinates of k are in the reciprocal axes of the conventional cell.", "The remaining notes are on the crystal's structure and ground state.", "r²SCAN can choose the wrong magnetic order, or give one to a crystal that really has none."], "caution": "Some of these results are doubtful; see the notes after them.", "structure": {"cell": {"a": 10.096, "c": 6.191}, "sites": [["La", "6c", 0.1471, 0.3744, 0], ["Ni", "2a", 0, 0, 0.3124], ["Al", "2b", "1/3", "2/3", 0.4237], ["S", "2b", "1/3", "2/3", 0.7827], ["S", "6c", 0.0893, 0.2223, 0.573], ["S", "6c", 0.0988, 0.5765, 0.2808]], "relaxed_in": "r²SCAN", "starting_structure": "a calculated one from the Materials Project"}, "values": {"electron_mass_mₑ": 6.3, "electron_masses_by_direction_mₑ": {"in the ab plane": 10, "along c": 3.5}, "electron_density_of_states_mass_mₑ": 6.5, "effective_density_of_conduction_states_at_300_K_per_cm3": 4.2e+20, "conduction_bottom_at": "L", "distance_to_the_next_conduction_band_of_its_spin_eV": 0.0, "hole_mass_mₑ": 4.3, "hole_masses_by_direction_mₑ": {"in the ab plane": 4.1, "along c": 4.7}, "hole_density_of_states_mass_mₑ": 10, "effective_density_of_valence_states_at_300_K_per_cm3": 8.5e+20, "valence_top_at": "near k = (0.23, 0.04, 0.25)", "distance_to_the_next_valence_band_of_its_spin_eV": 0.0}, "ground_state": {"method": "r²SCAN", "program": "dft", "energy_above_hull_meV_per_atom": 0, "magnetic_order": "antiferromagnetic"}, "notes_on_the_results": {"notes": ["The valence band comes within 0.02 eV of its top at a point near k = (0.25, 0.08, 0.24) too.", "HSE06 puts the valence top near k = (0, 0, 0.25), so the holes' masses may differ from these.", "The gap of these bands, 1.69 eV, is well under HSE06's, 2.98, but HSE06 can overstate the gaps of such compounds, so either may be the nearer.", "The remaining notes are on the crystal's structure and ground state.", "The crystal's relaxation moved far from the starting structure.", "Without a U, the gap in r²SCAN of a compound with moments on an open d shell can be several times too narrow."], "on_the_method": {"known_error": "We have no test on magnets or on bands as narrow as its electrons' and holes', whose masses depend strongly on the functional, and whose real carriers often hop as small polarons."}}, "run_times": {"this_property": ["r²SCAN single point with band energies, 7 runs (24 atoms, 96 k-points, spin-polarised): from 36 s (bands at 4 k-points) to 13 min (bands at 320 k-points) on 16 vCPUs, summing to 30 min.", "BoltzTraP2, band interpolation and Boltzmann transport (24 atoms, 14 bands, 336 irreducible k-points): 28 s on 4 vCPUs (AMD EPYC).", "Together these used 7.9 vCPU-hours."]}}